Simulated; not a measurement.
{"formula": "CsCdAuS2", "space_group": "Cmme", "property": "lattice thermal conductivity", "of": {"temperature_K": 300}, "method": {"name": "the phonons' Boltzmann equation with three-phonon, four-phonon and isotope scattering, and wave-like tunnelling between branches, on forces from r²SCAN+rVV10", "program": "The DFT code, phono3py 4.13 and FourPhonon 1.3, with our own scripts for the force constants", "known_error": "In our test of r²SCAN near 300 K on 7 crystals with such strongly damped phonons, it was typically a factor of 1.4 from the measured value, and mostly too low."}, "notes": ["The conductivity is a mean over directions, for the perfect lattice as it is at 0 K, whether or not that survives to this temperature.", "The force constants were fitted to the forces in 128 randomly displaced supercells, with Born charges found by perturbation theory with r²SCAN.", "The strongest bonds set the cubic forces' share, which says little of a loosely held atom.", "The carriers' medians are weighted by the heat that each mode carries, and that of the free path needn't be the product of the other two. These medians follow whichever modes still carry the heat, so more scattering can raise them.", "Branches are counted from the lowest at each wavevector.", "The phonons' mesh has 990 wavevectors, and a listed mode's share of the heat is that of all its equivalent wavevectors together. The modes nearest Γ also stand for the longer waves that the mesh misses, so their shares, and those of the lowest frequencies, depend on the mesh. The four-phonon rates are sampled at random, so the lifetime and share of a mode that is scattered mostly that way can be far off.", "Tunnelling between branches is in the conductivity, and is left out of the shares of the heat and of the medians.", "Wavevectors q are in the reciprocal axes of the conventional cell. After ≡ comes the shortest equivalent one.", "The values leave out spin–orbit coupling.", "The remaining notes are on the crystal's structure and ground state.", "The gap in r²SCAN+rVV10 is typically 20 to 30% too narrow, by our tests.", "With spin–orbit coupling a gap in r²SCAN+rVV10 is usually too narrow, so it needn't be nearer the real one than the gap without."], "caution": "Some of these results are doubtful; see the notes after them.", "structure": {"cell": {"a": 6.532, "b": 13.949, "c": 6.056}, "sites": [["Cs", "4g", 0, 0.25, 0.2713], ["Cd", "4a", 0.25, 0, 0], ["Au", "4d", 0, 0, 0.5], ["S", "8m", 0, 0.1103, 0.7869]], "relaxed_in": "r²SCAN+rVV10", "starting_structure": "a measured one from the Crystallography Open Database"}, "values": {"conductivity_W_per_m_K": 0.78, "conductivity_by_axis_W_per_m_K": {"a": 0.81, "b": 0.52, "c": 1.0}, "isotopically_pure_conductivity_W_per_m_K": 0.78, "conductivity_in_100_nm_grains_W_per_m_K": 0.68, "conductivity_by_axis_within_one_100_nm_grain_W_per_m_K": {"a": 0.71, "b": 0.44, "c": 0.9}, "frequency_below_which_heat_is_carried_in_100_nm_grains_cm-1": {"50%": 34, "90%": 99}, "percent_of_heat_by_the_lowest_three_branches_in_100_nm_grains": 52, "lattice_thermal_diffusivity_mm2_per_s": 0.55, "isochoric_heat_capacity_MJ_per_m3_K": 1.42, "heat_carriers": {"median_free_path_nm": 6.7, "median_speed_km_per_s": 1.3, "median_lifetime_ps": 5.7, "percent_of_heat_capacity_that_carries_half_the_heat": 2.6}, "frequency_below_which_heat_is_carried_cm-1": {"50%": 30, "90%": 92}, "percent_of_heat_by_frequency_cm-1": {"0 to 25": 40, "25 to 50": 34, "50 to 75": 12, "75 to 100": 6, "100 to 125": 2, "125 to 150": 0, "150 to 175": 0, "175 to 200": 1, "200 to 225": 4, "over 225": 2}, "percent_of_heat_by_branch": {"1": 19, "2": 22, "3": 17, "4": 4, "5": 4, "6": 3, "7 to 30": 31}, "modes_that_carry_the_most_heat": [{"branch": 3, "at": "q = (0, 1/5, 0)", "equivalent_wavevectors": 2, "frequency_cm-1": 13, "speed_km_per_s": 2.6, "lifetime_ps": 47, "percent_of_heat": 2.4}, {"branch": 2, "at": "q = (1/9, 0, 0)", "equivalent_wavevectors": 2, "frequency_cm-1": 8, "speed_km_per_s": 1.3, "lifetime_ps": 120, "percent_of_heat": 2.1}, {"branch": 1, "at": "q = (0, 0, 1/11)", "equivalent_wavevectors": 2, "frequency_cm-1": 7, "speed_km_per_s": 1.3, "lifetime_ps": 140, "percent_of_heat": 1.9}, {"branch": 3, "at": "q = (1/9, 0, 1/11)", "equivalent_wavevectors": 4, "frequency_cm-1": 19, "speed_km_per_s": 2.5, "lifetime_ps": 19, "percent_of_heat": 1.7}, {"branch": 3, "at": "q = (1/9, 1/5, 1/11)", "equivalent_wavevectors": 8, "frequency_cm-1": 23, "speed_km_per_s": 2.5, "lifetime_ps": 9.5, "percent_of_heat": 1.5}, {"branch": 2, "at": "q = (1/9, 1/5, 0)", "equivalent_wavevectors": 4, "frequency_cm-1": 12, "speed_km_per_s": 1.6, "lifetime_ps": 36, "percent_of_heat": 1.4}, {"branch": 3, "at": "q = (1/9, 0, 0)", "equivalent_wavevectors": 2, "frequency_cm-1": 14, "speed_km_per_s": 2.4, "lifetime_ps": 24, "percent_of_heat": 1.3}, {"branch": 3, "at": "q = (0, 0, 1/11)", "equivalent_wavevectors": 2, "frequency_cm-1": 13, "speed_km_per_s": 2.5, "lifetime_ps": 24, "percent_of_heat": 1.2}], "heat_capacity_weighted_anharmonic_linewidth_percent_of_frequency": 4.2, "cubic_forces_at_classical_thermal_displacements_percent_of_harmonic": 26, "four_phonon_percent_of_heat_carrying_phonons_scattering": 23, "tunnelling_percent_of_conductivity": 13}, "ground_state": {"method": "r²SCAN+rVV10", "program": "dft", "energy_above_hull_meV_per_atom": 0, "magnetic_order": "none"}, "notes_on_the_results": {"notes": ["The conductivity would be 39% higher without four-phonon scattering, and 1% lower in the relaxation-time approximation.", "Our own correction for the longest sound waves, which phono3py's mesh samples poorly, gives 7% of the conductivity.", "The grains' walls are taken to scatter every phonon. The conductivity in grains includes 0.10 W/(m K) of tunnelling, which was calculated again with the walls' scattering added to the modes' widths. The values by axis within one grain include tunnelling.", "Tunnelling isn't calculated again for the mean values without four-phonon scattering and with one isotope of each element, but is held at 0.10 W/(m K).", "By the fitted force constants, the lowest optical mode at Γ is 32 cm⁻¹, moving the atoms mostly along a, with 71% of its kinetic energy on Cs and 25% on Au; and the lowest mode of the waves that double the cell, at the zone-boundary point q = (1, 0, 0) ≡ (0, 1, 0), is 15 cm⁻¹, moving the atoms mostly along a, with 61% of its kinetic energy on Au, 25% on Cd and 14% on S. Under 40 cm⁻¹ the fit can be off by tens of cm⁻¹, and can hide a weak instability. A mode can be low because its atoms are heavy, so these shares needn't show which atom is held most loosely.", "At 300 K its phonons are strongly damped. Heat then also shifts their frequencies, which is left out, and can change the value by a third or more.", "A separate calculation of its harmonic spectrum, by frozen waves, found no imaginary mode at its own wavevectors."]}, "run_times": {"this_property": ["Drawing of randomly displaced supercells: 1 s on 4 vCPUs (AMD EPYC).", "r²SCAN+rVV10 single point, 132 runs: from 8 s (40 atoms, 6 k-points) to 23 s (50 atoms, 12 k-points) on 16 vCPUs (AMD EPYC), summing to 29 min.", "r²SCAN DFPT permittivity and Born charges with their ground state (10 atoms, 48 k-points, further k-points of its own for the field's response): 31 s on 16 vCPUs (AMD EPYC).", "phono3py and FourPhonon, phonon Boltzmann transport with three-phonon scattering and randomly sampled four-phonon processes, after a fit of force constants to given forces (10 atoms, 990 three-phonon q-points): 4.6 min on 16 vCPUs (AMD EPYC).", "Together these used 9.0 vCPU-hours."]}}